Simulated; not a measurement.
{"formula": "C13H10N4O4", "space_group": "P-1", "property": "Bader charges", "method": {"name": "r²SCAN+rVV10, with Bader's analysis of the density", "program": "our DFT code", "known_error": "In our tests on over 100 crystals, our DFT code's and VASP's mean charges of an element differed by 0.01 e in the median, and by about 0.3 e at most, in perchlorates, where our DFT code's match a calculation with all the electrons."}, "notes": ["Sites are numbered by element in the order of the structure's list, and are given only where an element's atoms differ by 0.05 e or more.", "A Bader charge is not an oxidation state: in a salt it's usually smaller, and in an alloy it also counts how the atoms share the space.", "Our own script averages the atoms' charges, and gives any maximum of the density on a bond between two like atoms of a non-metal or metalloid to those atoms.", "The remaining notes are on the crystal's structure and ground state.", "In a crystal of molecules, the gap in r²SCAN+rVV10 was typically 35 to 45% narrower than by G₀W₀ in our tests."], "values": {"mean_charges_e": {"C": 0.2, "H": 0.15, "O": -0.51, "N": -0.51}, "charges_of_unlike_sites_e": {"C1": 0.02, "C2": -0.01, "C3": 0.0, "C4": -0.01, "C5": 0.26, "C6": 0.42, "C7": 0.26, "C8": 0.01, "C9": 0.01, "C10": -0.02, "C11": 1.26, "C12": -0.02, "C13": 0.42, "H1": 0.16, "H2": 0.09, "H3": 0.11, "H4": 0.09, "H5": 0.11, "H6": 0.14, "H7": 0.12, "H8": 0.5, "H9": 0.08, "H10": 0.1, "N1": 0.33, "N2": 0.32, "N3": -1.36, "N4": -1.33}, "mean_basin_volumes_Å3": {"C": 9.9, "H": 5.3, "O": 16.7, "N": 10.6}}, "structure": {"cell": {"a": 7.472, "b": 8.648, "c": 10.096, "alpha": 75.79, "beta": 74.63, "gamma": 76.84}, "sites": [["C", "2i", 0.0333, 0.0718, 0.2389], ["C", "2i", 0.0616, 0.7271, 0.005], ["C", "2i", 0.0794, 0.3, 0.0463], ["C", "2i", 0.1104, 0.9539, 0.8111], ["C", "2i", 0.1269, 0.2002, 0.167], ["C", "2i", 0.1609, 0.854, 0.9329], ["C", "2i", 0.2575, 0.5063, 0.5599], ["C", "2i", 0.2903, 0.5601, 0.6689], ["C", "2i", 0.3187, 0.3465, 0.5427], ["C", "2i", 0.3799, 0.4501, 0.7654], ["C", "2i", 0.3731, 0.7891, 0.0892], ["C", "2i", 0.4075, 0.237, 0.6401], ["C", "2i", 0.4355, 0.2862, 0.7546], ["H", "2i", 0.0721, -0.0065, 0.332], ["H", "2i", 0.0895, 0.6514, 0.1026], ["H", "2i", 0.1559, 0.3972, 0.9918], ["H", "2i", 0.1832, 0.0542, 0.7565], ["H", "2i", 0.2463, 0.6862, 0.6768], ["H", "2i", 0.2969, 0.309, 0.4546], ["H", "2i", 0.3231, 0.6743, 0.1311], ["H", "2i", 0.3633, 0.9875, 0.932], ["H", "2i", 0.4052, 0.4905, 0.8512], ["H", "2i", 0.4594, 0.1124, 0.6283], ["O", "2i", 0.09, 0.7568, 0.4856], ["O", "2i", 0.1399, 0.5742, 0.3601], ["O", "2i", 0.3324, 0.1339, 0.3143], ["O", "2i", 0.3533, 0.3492, 0.1508], ["N", "2i", 0.1565, 0.6197, 0.4623], ["N", "2i", 0.2798, 0.2297, 0.2141], ["N", "2i", 0.3033, 0.886, 0.9808], ["N", "2i", 0.4893, 0.8307, 0.1429]], "relaxed_in": "r²SCAN+rVV10", "starting_structure": "a measured one from the Crystallography Open Database"}, "ground_state": {"method": "r²SCAN+rVV10", "program": "our DFT code", "energy_above_hull_meV_per_atom": 418, "magnetic_order": "none"}, "notes_on_the_results": {"notes": ["The basins leave out 3% of the cell, where the density is under 0.001 electrons per bohr³.", "The remaining notes are on the crystal's structure and ground state.", "Its volume ends 8% smaller than in the measured structure from which it began. The calculation leaves out thermal and zero-point expansion."]}, "run_times": {"this_property": ["Our DFT code, r²SCAN+rVV10 single point with Bader charges (62 atoms, 75 k-points): 23 s on 16 vCPUs (AMD EPYC)."]}}